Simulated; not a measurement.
{"formula": "Cs2LiAlAs2", "space_group": "Ibam", "property": "refractive index and optical absorption", "method": {"name": "r²SCAN+rVV10 by independent particles, moved to HSE06's gap, without excitons, local fields, phonons or spin–orbit coupling", "program": "dft", "known_error": "In our tests on 54 crystals with direct gaps over 1.2 eV, it missed the refractive index measured below the gap by 3% on average, while Abbe numbers were about a quarter too high, and absorption near the edge was often only half the measured."}, "notes": ["The onsets share the error of HSE06's gap. In our tests on 150 semiconductors to which it gave 1 to 4 eV, HSE06 missed the measured gap by 0.3 eV on average, and was up to about 1 eV too narrow in ionic ones.", "The remaining notes are on the crystal's structure and ground state.", "The gap in r²SCAN+rVV10 is typically 20 to 30% too narrow, by our tests."], "caution": "The crystal's structure or ground state is in some doubt; see the notes after the results.", "structure": {"cell": {"a": 6.459, "b": 16.613, "c": 6.363}, "sites": [["Cs", "8j", 0.2253, 0.1754, 0], ["Li", "4a", 0, 0, 0.25], ["Al", "4b", 0.5, 0, 0.25], ["As", "8j", 0.2211, 0.4198, 0]], "relaxed_in": "r²SCAN+rVV10", "starting_structure": "a calculated one, made by putting other elements into a structure from the Materials Project or the Crystallography Open Database and relaxing it with the learned potential PET-OMat"}, "values": {"refractive_index_at_long_wavelengths": 2.57, "electronic_permittivity": 6.6, "refractive_index_at_589_nm": 2.87, "refractive_index_at_589_nm_by_polarisation": {"along a": 2.86, "along b": 2.76, "along c": 2.97}, "birefringence_at_long_wavelengths": 0.12, "birefringence_at_589_nm": 0.208, "abbe_number": null, "onset_of_direct_absorption_at_1_per_μm_eV": 2.35, "onset_above_band_gap_eV": 0.22, "onset_of_direct_absorption_at_10_per_μm_eV": 2.91, "direct_absorption_at_589_nm_per_μm": 0, "efficiency_of_an_ideal_solar_cell_0.5_μm_thick_by_direct_absorption_percent": 12.8}, "ground_state": {"method": "r²SCAN+rVV10", "program": "dft", "energy_above_hull_meV_per_atom": 0, "magnetic_order": "none"}, "notes_on_the_results": {"notes": ["Every transition is moved up by 0.41 eV, which makes the least direct gap 2.26 eV, as in HSE06. The band gap in HSE06 is 2.13 eV, and without phonons nothing is absorbed between the two.", "The transition across r²SCAN+rVV10's least direct gap, at Γ, is forbidden or nearly so: its Kane energy 2|p|²/m is under 0.01 eV. The first transition at that point whose mean Kane energy is 1 eV or more lies 0.45 eV higher.", "Some polarisation reaches 1 per μm at 2.33 eV, and at 2.82 eV all of them do, a spread of 0.49 eV. By axis, it is first reached at 2.34 eV along a, 2.82 eV along b and 2.33 eV along c.", "Up to 9 eV, the mean ε₂, smoothed by 0.1 eV, has a peak of 12 at 4.9 eV.", "The mean index rises by 0.3125 from 656 to 486 nm, for an Abbe number of 6.0, which doesn't count, since the crystal absorbs at or near those wavelengths.", "Sunlight (AM1.5G) offers 11.8 mA/cm² above the band gap of 2.13 eV, of which a film 500 nm thick on a mirror, with no reflection at its front, absorbs 7.7 by direct transitions. With only the radiative loss of a perfect absorber with that gap, a film's efficiency would be 12.8%.", "The remaining notes are on the crystal's structure and ground state.", "The crystal's strongest bonds, judged by their lengths, formed layers before its relaxation, and now form a three-dimensional network."]}, "run_times": {"this_property": ["HSE06 single point with band energies (12 atoms, 32 k-points, bands at 5 k-points): 17 s on 16 vCPUs (AMD EPYC).", "r²SCAN+rVV10 single point with independent-particle optics (12 atoms, 72 k-points, 36-point k-mesh for the optics, 115 bands, k·p interpolation between the k-points): 39 s on 4 vCPUs (AMD EPYC).", "r²SCAN+rVV10 single point with independent-particle optics (12 atoms, 72 k-points, 1 k-point for the optics, 23 empty bands): 20 s on 4 vCPUs (AMD EPYC).", "Together these used 8.5 vCPU-minutes."]}}